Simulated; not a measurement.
{"formula": "Ba(NH3)2(BH4)2", "space_group": "Pnc2", "property": "spontaneous polarisation and its reversal", "method": {"name": "r²SCAN+rVV10, by the Berry phase along a path from a relaxed non-polar structure, at 0 K", "program": "The DFT code, with our own scripts for that structure, the path, the branch and the barrier", "known_error": "In our tests on 22 ferroelectric phases, the polarisation at 0 K was typically 28% from the one measured at finite temperature and usually too high, by half or more in all five with barriers under 5 meV per atom. At worst it was 6.6 times the measured one in SrBi₂Ta₂O₉ and 3.5 times in Sn₂P₂S₆, or 1.9 and 2.3 times other published values, which we took up only after seeing those misses. No measurement tests the barrier or the field."}, "notes": ["The reference was relaxed with its symmetry held, and is given with its own axes, origin and order of sites.", "The reference is the top of the path. Another route could be easier.", "Of two far references that were found, DFT was given only the one that a learned potential, PET-OMat, chose after relaxing each itself. No value here is the potential's.", "References were sought only in the crystal's primitive cell. An antipolar order that needs a larger cell wasn't tried, and could lie far lower, even below the crystal.", "The remaining notes are on the crystal's structure and ground state.", "The gap in r²SCAN+rVV10 is typically 20 to 30% too narrow, by our tests."], "caution": "Some of these results are doubtful; see the notes after them.", "values": {"spontaneous_polarisation_μC_per_cm2": 0, "switching_barrier_upper_bound_meV_per_atom": 0.4, "polar_well_depth_upper_bound_meV_per_atom": 0.4, "ideal_switching_field_upper_bound_MV_per_cm": null, "reference_band_gap_eV": 5.85, "reference_energy_above_the_crystal_meV_per_atom": 0.4, "reference_structure": {"space_group": "Pmna", "cell": {"a": 8.289, "b": 6.603, "c": 6.639}, "sites": [["Ba", "2a", 0, 0, 0], ["B", "4g", 0.25, 0.2261, 0.25], ["N", "4h", 0, 0.3145, 0.7], ["H", "4h", 0, 0.2577, 0.5577], ["H", "8i", 0.0968, 0.4089, 0.7081], ["H", "8i", 0.1602, 0.1165, 0.3487], ["H", "8i", 0.1721, 0.3314, 0.1344]]}}, "structure": {"cell": {"a": 6.652, "b": 6.598, "c": 8.256}, "sites": [["Ba", "2a", 0, 0, 0.0142], ["B", "4c", 0.2265, 0.2538, 0.2597], ["N", "4c", 0.3136, 0.6999, 0.0123], ["H", "4c", 0.1187, 0.1458, 0.6699], ["H", "4c", 0.1164, 0.1536, 0.3486], ["H", "4c", 0.2667, 0.5661, 0.964], ["H", "4c", 0.333, 0.1393, 0.1818], ["H", "4c", 0.3293, 0.1305, 0.8404], ["H", "4c", 0.3646, 0.6649, 0.125], ["H", "4c", 0.4387, 0.7596, 0.449]], "relaxed_in": "r²SCAN+rVV10", "starting_structure": "a measured one from the Crystallography Open Database"}, "ground_state": {"method": "r²SCAN+rVV10", "program": "dft", "energy_above_hull_meV_per_atom": 2, "magnetic_order": "none"}, "notes_on_the_results": {"notes": ["The polarisation is under 0.3 μC/cm², which the calculation doesn't resolve, and is given as 0. The polarisation is the change from the reference, a non-polar structure halfway to the reversed crystal, on the one branch that the Berry phase follows over 6 points of a path from there to the crystal, which are interpolated and not relaxed. It is the charge that this route carries, and one that moves other atoms, or turns whole molecules, can give another size or the opposite sign.", "So low a barrier is near the least that the calculation resolves, and heat or zero-point motion may leave the real crystal non-polar.", "No switching field is given, since the polarisation is under 1 μC/cm².", "The path has a gap at every point that was calculated.", "The search went on to far references, which take a large shear, or a shift of over 1.2 Å for some atom or 0.56 Å as a root mean square, but any that DFT was given couldn't be relaxed, or changed too far as it relaxed.", "The remaining notes are on the crystal's structure and ground state.", "Its volume ends 9% smaller than in the measured structure from which it began. The calculation leaves out thermal and zero-point expansion."]}, "run_times": {"this_property": ["r²SCAN+rVV10 relaxation, 5 runs (38 atoms): from 10 s (96 k-points, 2 steps) to 35 s (36 k-points, 27 steps) on 16 vCPUs (AMD EPYC), summing to 1.9 min.", "r²SCAN+rVV10 single point with band energies, 2 runs (38 atoms, 36 k-points): 7 s (bands at 5 k-points) and 10 s (bands at 66 k-points) on 16 vCPUs (AMD EPYC).", "r²SCAN+rVV10 single point with Berry-phase polarisation, 6 runs (38 atoms, 48 k-points): 8 to 10 s each on 16 vCPUs (AMD EPYC), summing to 53 s.", "The learned potential PET-OMat, screening of polarisation-switching paths (38 atoms, 2 paths): 53 s on 4 vCPUs (AMD EPYC).", "Together these used 52 vCPU-minutes."]}}